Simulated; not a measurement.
{"formula": "KCuVBr5", "space_group": "C2/c", "property": "relaxed structure and formation energy", "method": {"name": "r²SCAN+U+rVV10 (U = 1 eV on V)", "program": "dft", "known_error": "On oxides and halides with a U in our tests, it missed measured formation enthalpies by 0.03 eV per atom and volumes by 2% on average. Its competing phases and elements may have used any of our builds. Put on one zero, their energies agreed within 0.13 meV per atom in nine of ten, but about one magnetic run in fifty ended in another state."}, "notes": ["A learned potential took the relaxation's first steps, and DFT finished it. No distortion of lower symmetry was looked for, except any that an order of spins or orbitals brings, so the crystal may be unstable against one.", "The hull is built from a list of measured and predicted phases of these elements, in the same method. Most of those were relaxed by a learned potential and then loosely by DFT, which in a few left the potential's cell as it was.", "The energies of the metals with a U, and of O₂, F₂ and Cl₂, each have a shift that is fitted to measured formation enthalpies.", "A label such as Br1 counts that element's sites, in the structure's order.", "The formation energy is relative to bcc K, fcc Cu, V's fitted energy and solid Br₂.", "Our list of phases has no other structure of this formula, so none was compared.", "r²SCAN binds monovalent Cu in halides too weakly against divalent Cu and the metal, by 0.3 to 0.5 eV for each Cu atom in our tests against measurement. So it makes the real CuCl, CuBr and CuI unstable, and halides with less Cu too stable.", "In our tests on five chlorides and bromides, the gap in r²SCAN with a U was up to 1.5 eV too narrow.", "r²SCAN+U+rVV10 can choose the wrong magnetic order, or give one to a crystal that really has none."], "caution": "Some of these results are doubtful; see the notes after them.", "structure": {"cell": {"a": 8.526, "b": 11.577, "c": 9.582, "beta": 110.4}, "sites": [["K", "4e", 0, 0.3574, 0.25], ["Cu", "4e", 0, 0.6821, 0.25], ["V", "4a", 0, 0, 0], ["Br", "4e", 0, 0.0807, 0.25], ["Br", "8f", 0.1127, 0.1976, 0.6028], ["Br", "8f", 0.1984, 0.427, 0.9524]], "relaxed_in": "r²SCAN+U+rVV10 (U = 1 eV on V)", "before_relaxation": {"source": "a calculated one from the Alexandria database", "space_group": "C2/c", "cell": {"a": 8.829, "b": 11.958, "c": 9.676, "beta": 112.08}, "sites": [["K", "4e", 0, 0.3491, 0.25], ["Cu", "4e", 0, 0.6903, 0.25], ["V", "4a", 0, 0, 0], ["Br", "4e", 0, 0.0713, 0.25], ["Br", "8f", 0.1063, 0.1961, 0.5988], ["Br", "8f", 0.2022, 0.4314, 0.9374]]}}, "values": {"formation_energy_eV_per_atom": -1.081, "energy_above_hull_meV_per_atom": 38, "band_gap_eV": 0.15, "gap_is_direct": true, "least_direct_gap_eV": 0.15, "density_g_per_cm3": 4.14, "volume_Å3_per_atom": 27.7, "magnetic_order": "ferromagnetic", "kind_of_order_is_decided_in_this_method": true, "net_moment_μB_per_formula_unit": 2.0, "dimensions_of_bonding": 3, "is_polar": false, "nearest_neighbours_Å": {"Cu–Br": 2.41, "V–Br": 2.54, "K–Br": 3.17}, "neighbours": {"K": "9 Br (5 at 3.17 to 3.25 and 4 at 3.68 to 3.87 Å) and 1 Cu at 3.76 Å", "Cu": "4 Br (2 at 2.41 and 2 at 2.44 Å) [CuBr₄ tetrahedron, angles 98 to 118°]", "V": "6 Br (2 at 2.54, 2 at 2.57 and 2 at 2.59 Å) [VBr₆ octahedron, angles 85 to 95°]", "Br1": "2 V at 2.57 Å (137° apart) and 1 K at 3.20 Å", "Br2": "1 Cu at 2.41 Å, 1 V at 2.54 Å (Cu–Br–V 125°) and 2 K at 3.17 and 3.68 Å", "Br3": "1 Cu at 2.44 Å, 1 V at 2.59 Å (Cu–Br–V 133°) and 2 K at 3.25 and 3.87 Å"}, "lowest_mixture_of_other_formulas": [{"formula": "K3V2Br9", "space_group": "P6_3/m", "share_of_atoms": 0.389, "formation_energy_eV_per_atom": -1.456, "structure_is_by_analogy": true}, {"formula": "Cu3Br4", "space_group": "P-43m", "share_of_atoms": 0.292, "formation_energy_eV_per_atom": -0.405, "structure_is_from": "OQMD"}, {"formula": "KVBr3", "space_group": "Pnma", "share_of_atoms": 0.208, "formation_energy_eV_per_atom": -1.528, "structure_is_by_analogy": true}, {"formula": "VBr3", "space_group": "P-1", "share_of_atoms": 0.111, "formation_energy_eV_per_atom": -1.048, "structure_is_by_analogy": true}], "energy_above_that_mixture_meV_per_atom": 38}, "notes_on_the_results": {"notes": ["Through its 4 Br, Cu shares corners with 4 V. Through its 6 Br, V shares corners with 4 Cu and 2 V (V–Br–V 137°). That count leaves out K.", "Occupations of the d shells' natural orbitals, out of 1 for each spin, with U = 1 eV on V: V, majority 0.99 × 2, 0.36, 0.29, 0.25 and minority 0.22, 0.20, 0.08, 0.05 × 2.", "The electrons with a U may settle in several states, and this is the lowest that a search found in this cell.", "The band gap is direct, at Γ. Both edges of the gap belong to the majority spin."]}, "run_times": {"relaxation_and_ground_state": ["The learned potential PET-OMat, first guess at the structure, which DFT may not use (16 atoms): 8 s on 4 vCPUs (AMD EPYC).", "r²SCAN+U+rVV10 single point, 20 runs (spin-polarised): from 13 s (16 atoms, 45 k-points, light settings) to 3.4 min (64 atoms, 32 k-points) on 16 vCPUs (Intel Xeon), summing to 20 min.", "r²SCAN+U+rVV10 single point, 3 runs (16 atoms, light settings): from 21 s (45 k-points) to 30 s (12 k-points, spin-polarised) on 4 vCPUs (Intel Xeon), summing to 77 s.", "r²SCAN+U+rVV10 search for the lowest filling of the orbitals, 2 runs (16 atoms, 9 k-points, spin-polarised, light settings): 74 s to 9.3 min each on 4 vCPUs (Intel Xeon).", "r²SCAN+U+rVV10 relaxation (16 atoms, 45 k-points, spin-polarised, 6 steps): 53 s on 16 vCPUs (Intel Xeon).", "r²SCAN+U+rVV10 single point with band energies, 2 runs (16 atoms, 128 k-points, spin-polarised): 27 s (bands at 5 k-points) and 57 s (bands at 116 k-points) on 16 vCPUs (Intel Xeon).", "Together these used 6.9 vCPU-hours."]}}